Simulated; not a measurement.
{"property": "capture of carriers at a defect's level", "host": "β-Ga₂O₃", "formula": "Ga2O3", "space_group": "C2/m", "defect": "an interstitial O next to an interstitial O", "symbol": "O_i–O_i", "level": "(+2/+1)", "method": "Every value is calculated by DFT, and not measured, in our plane-wave PAW DFT code. Each is under its method's name: the screened hybrid HSE06; DD-r²SCAN, which is r²SCAN with a share of 1/ε∞ = 0.265 of unscreened exact exchange; the middle-range hybrid HISS; or plain r²SCAN, whose gap is too narrow. The cell has 170 sites, on r²SCAN's lattice, with one mean-value k-point and smooth cutoffs centred on 510 eV (HSE06 and HISS) and 540 eV (DD-r²SCAN and r²SCAN). Each charge's start came from a search of many sites, shapes and spins in r²SCAN and HSE06, on an earlier build. HSE06 relaxed those starts. To find two states that a downhill path joins, one charge's structure is then given the other charge and relaxed. Each method relaxed both states at those spins, and followed each along the line through the minima, with closed shells kept unpolarised. Lower electronic states were searched for at both minima's structures, and not at the other points. The points take a looser SCF tolerance than the default, which moved a test's energy by under 0.2 meV. Where the carrier leaves its orbital on the defect, the difference of the two curves is extended as a straight line. Levels have Kumagai and Oba's correction (Phys. Rev. B 89, 195205), and count from that method's own band edges. The ions beyond the cell are added, as a second vibration that a point charge displaces, to the relaxation energies, Huang–Rhys factors, light, barriers and cross-sections. Cross-sections follow Alkauskas, Yan and Van de Walle (Phys. Rev. B 90, 075202), on each method's anharmonic curves. All take HSE06's electron–phonon coupling with the bands within 26 meV of the edge, uncorrected for the cell's charge, and a point charge's Sommerfeld factor at HSE06's harmonic mean mass. That analysis is by our own code. There is no spin–orbit coupling, dispersion term, vibrational entropy or narrowing of the gap by vibrations.", "lab_check": {"result": "This kind missed most of the marks that were set before it was compared with measurements. Only its levels passed. The figures are HSE06's, mostly for Si, Ge and GaN, and no gate oxide or silicon nitride was checked.", "levels": "Passed in HSE06 and DD-r²SCAN, and missed in the other two. 55 of 57 were found, and missed by 0.13 eV on average (10% of the gap), and by up to 0.67. DD-r²SCAN's missed by 0.13, HISS's by 0.18 and r²SCAN's by 0.28. Differences within a host missed by 0.14 eV, which is 90% of their mean size, though those over 0.2 eV had the right sign in 93% of pairs. The only three in oxides (Ga₂O₃ and ZnO) were all about 0.4 eV too shallow (34 to 71% of their depth). HSE06's gaps of GaN and AlN are 8% too narrow, and the other hybrids' 5 to 16% too wide. Oxides' gaps may be further off.", "relaxation_energies": "Missed. 20 were too large by 0.17 eV on average (53% of the measured mean), as an offset and not a factor, and the other hybrids' were larger still. In GaN about 0.07 eV of that comes from how the measured ones are defined. Changes within a host were good to 28%, and those over 0.1 eV had the right sign in 96% of pairs. Ten phonon energies were 37% too low, largely as they leave out the ions beyond the cell.", "light": "Missed. All 16 energies were too low, by 0.45 eV on average (17%; DD-r²SCAN's missed by 12% and HISS's by 11%) and by up to 1.3 in ZnO, though changes over 0.2 eV within a host all had the right sign. Ten widths in GaN were within 11% on average, but their order was unreliable.", "cross_sections": "Missed badly. 30 of 44 got a value. The 16 that release under three times their relaxation energy were off by a median factor of 10, and by up to 10⁵. The other 14 were off by a median factor of about 6,000, and by up to 10¹⁰ or more, nearly all too low, as were all 7 at attractive centres.", "barriers": "Missed. The cross-sections' own had a value for only 11, which missed by 0.02 eV on average, or as much as their size. Of the 16 classical barriers on the curves, 8 were under 0.1 eV, and the rest were 0.12 to 2.3 eV. So a high barrier or a small cross-section here doesn't show that the real capture is slow."}, "known_error": "A random sample, of 69 levels of 25 defects, was repeated in HSE06 in a cell about twice as large, at one k-point. In gaps over 2 eV the levels moved by 0.3% of the gap on average, the relaxation energies by 1.5% of their mean and the barriers by 5% of theirs. In narrower gaps those were 1.3%, 7% and 27%, the last mostly in a few cases. Cross-sections typically moved under twofold, but at worst by over 10⁵ (in Ge). By the later, fuller set of those repeats, about one in nine distances between the minima, and one in seven Huang–Rhys factors, moved by 10% or more. Searching 26 crossings in all coordinates changed their barriers by about 20% of their mean, and lowered 5 by over 0.1 eV. In a small cell, VASP's HSE06 repeated 172 sums of the two relaxation energies to 0.3% of their mean in the wider gaps, and to 0.5% in the narrower. In one more it ended in another electronic state, and was 55% higher. A barrier that rests on an extended curve is rough. Searching 61 defects again, with three times the random moves, found a lower state at 7 of their 183 stable charges (4%).", "definitions": "Q is the mass-weighted distance along the straight line from the higher charge's minimum (x = 0) to the lower's (x = 1). A charge's relaxation energy is its energy at the other's structure above its own minimum. Its phonon energy is from the cell's curvature along Q about that minimum, and its Huang–Rhys factor counts the phonons in its relaxation. A barrier on the curves is the least classical energy at which the two states meet, with the carrier at its band's edge. Tunnelling or a crossing off the line can make a real activation energy far lower, and a repulsive centre's field adds to it. Marcus's is (released − λ)²/4λ, for the mean relaxation energy λ, where the two are within twofold. A capture is inverted if it releases more than the final charge's relaxation energy. Light's energies are vertical ones, between the level and that band's edge. They're given where they lie in the gap and both charges keep the carrier on the defect, and don't show that it glows. A width is at half height, for a Gaussian. It takes one vibration along the line for all those in the cell, and so is narrower than they would give wherever soft and stiff ones both take part. A cross-section is for direct capture by many phonons alone, into one final structure, and is the coefficient over √(3kT/m), with the density-of-states mass. It leaves out capture through excited or hydrogen-like states, other vibrations, Auger capture and light, so a real one can be far larger. The carrier is taken to be in its band, though many oxides trap holes by themselves. A host's atom between the sites, with an empty site beside it, has sometimes just swung aside by about 1 Å, with its bonds whole. A small v is a vacancy.", "notes_with_values_in_HSE06_unless_they_name_another_method": ["In this host HSE06 traps a hole with no defect, about 0.24 eV from its band's edge. So a defect binds one only by as much as its level is deeper than that.", "Some of these results are doubtful; see the notes after them."], "band_gap_eV": {"HSE06": 4.21, "DD-r²SCAN": 5.54, "HISS": 5.39, "r²SCAN": 3.02}, "level_above_valence_band_eV": {"HSE06": 1.59, "DD-r²SCAN": 2.12, "HISS": 2.27, "r²SCAN": 0.49}, "distance_between_the_minima_u½Å": {"HSE06": 3.33, "DD-r²SCAN": 3.24, "HISS": 3.26, "r²SCAN": 3.42}, "longest_move_of_an_atom_Å": {"HSE06": 0.33, "DD-r²SCAN": 0.33, "HISS": 0.35, "r²SCAN": 0.33}, "part_of_each_relaxation_energy_from_ions_beyond_the_cell_eV": 0.3, "states": [{"charge": 2, "net_spin_μB": 0, "structure_in_HSE06": "One O lies between the sites, with 2 O at 1.39 Å. One O lies 0.90 Å from a 3-fold site of O, with 2 O at 1.39 Å and 1 Ga at 2.16 Å. Those two atoms are 1.39 Å apart. Of the host's other atoms, these have drawn apart: O–Ga from 1.94 to 2.90 Å.", "relaxation_is_a_rough_one_from_an_extended_curve_in": "r²SCAN", "relaxation_energy_eV": {"HSE06": 2.4, "DD-r²SCAN": 2.68, "HISS": 3.02, "r²SCAN": 1.7}, "phonon_energy_meV": {"HSE06": 66, "DD-r²SCAN": 68, "HISS": 72, "r²SCAN": 58}, "Huang_Rhys_factor": {"HSE06": 36.0, "DD-r²SCAN": 39.0, "HISS": 41.0, "r²SCAN": 28.0}}, {"charge": 1, "net_spin_μB": 1, "structure_in_HSE06": "One O lies between the sites, with 1 O at 1.35 Å and 2 Ga at 2.16 to 2.22 Å. One O lies 0.83 Å from a 3-fold site of O, with 2 O at 1.35 to 1.39 Å and 1 Ga at 2.08 Å. Those two atoms are 1.35 Å apart. Of the host's other atoms, these have drawn apart: O–Ga from 1.94 to 2.86 Å.", "relaxation_is_a_rough_one_from_an_extended_curve_in": "HSE06, DD-r²SCAN, HISS and r²SCAN", "relaxation_energy_eV": {"HSE06": 4.4, "DD-r²SCAN": 4.62, "HISS": 4.89, "r²SCAN": 3.82}, "phonon_energy_meV": {"HSE06": 46, "DD-r²SCAN": 49, "HISS": 50, "r²SCAN": 41}, "Huang_Rhys_factor": {"HSE06": 93.0, "DD-r²SCAN": 92.0, "HISS": 96.0, "r²SCAN": 89.0}}], "electron_capture": {"reaction": "O_i–O_i(+2) + e⁻ → O_i–O_i(+1)", "centre": "attractive", "energy_released_eV": {"HSE06": 2.62, "DD-r²SCAN": 3.42, "HISS": 3.12, "r²SCAN": 2.53}, "barrier_rests_on_an_extended_curve_in": "HSE06, DD-r²SCAN, HISS and r²SCAN", "barrier_on_the_curves_eV": {"DD-r²SCAN": 0.08}, "Marcus's_barrier_eV": {"HSE06": 0.04, "DD-r²SCAN": 0.0, "HISS": 0.04}, "doubts_on_the_cross_section": "The coupling along the line is very weak, as it is where symmetry forbids it, so other vibrations, or a band just past the edge, may carry the capture. An attractive centre often captures much faster through its hydrogen-like states.", "direct_multiphonon_cross_section_at_300_K_cm²": {"HSE06": 8.8e-19, "DD-r²SCAN": 2.3e-17, "HISS": 1.9e-18, "r²SCAN": 7.3e-18}, "its_range_among_the_hybrids_in_decades": 1.4, "in_HSE06": {"coupling_eV_per_u½Å": 0.0017, "coupling_taken_at": "O_i–O_i(+1)", "Sommerfeld_factor_at_300_K": 15.0, "coefficient_at_300_K_cm³_per_s": 2e-11, "cross_section_cm²": {"150 K": 5.1e-19, "450 K": 1.9e-18}, "its_activation_energy_near_300_K_eV": 0.05}}, "hole_capture": {"reaction": "O_i–O_i(+1) + h⁺ → O_i–O_i(+2)", "centre": "repulsive", "energy_released_eV": {"HSE06": 1.59, "DD-r²SCAN": 2.12, "HISS": 2.27, "r²SCAN": 0.49}, "barrier_on_the_curves_eV": {"DD-r²SCAN": 0.07}, "Marcus's_barrier_eV": {"HSE06": 0.24, "DD-r²SCAN": 0.16, "HISS": 0.18}, "doubts_on_the_cross_section": "In DD-r²SCAN and HISS the curves cross close to the minimum at which the coupling was taken, where a coupling that is linear in the move vanishes, so the cross-section may be off tenfold or more, mostly by being too small. A point charge overstates the repulsion of so heavy or weakly screened a carrier.", "direct_multiphonon_cross_section_at_300_K_cm²": {"HSE06": 6.6e-21, "DD-r²SCAN": 5.8e-20, "HISS": 3e-20, "r²SCAN": 1.4e-24}, "its_range_among_the_hybrids_in_decades": 0.9, "in_HSE06": {"coupling_eV_per_u½Å": 0.22, "coupling_taken_at": "O_i–O_i(+1)", "Sommerfeld_factor_at_300_K": 1.4e-05, "coefficient_at_300_K_cm³_per_s": 4e-14, "cross_section_cm²": {"150 K": 3.5e-23, "450 K": 1.1e-19}, "its_activation_energy_near_300_K_eV": 0.19}}, "agreement_between_methods": {"the_level_lies": {"in the gap's lower half": "HSE06, DD-r²SCAN, HISS and r²SCAN"}, "the_lower_barrier_on_the_curves_is": {"neither, within 0.05 eV or both too high": "HSE06 and DD-r²SCAN", "the hole's": "HISS", "the electron's": "r²SCAN"}, "the_electron's_capture_is": {"not inverted": "HSE06, DD-r²SCAN, HISS and r²SCAN"}, "the_hole's_capture_is": {"not inverted": "HSE06, DD-r²SCAN, HISS and r²SCAN"}, "range_of_λ_among_the_hybrids_as_percent_of_its_mean": 15}, "atoms_in_HSE06": {"orbital_that_takes_the_carrier": "By Löwdin's projections at x = 0.5 and one k-point, which can make like atoms differ, it has 46% on O4 (mostly p) and 37% on O2 (mostly p), and 1% on the half of the atoms that is furthest from the defect.", "bonds_and_near_distances_that_change_most_Å_from_+2_to_+1": ["O4–O2 1.387 → 1.972", "Ga3–O2 2.501 → 2.165", "Ga6–O4 2.308 → 2.007", "Ga2–O2 2.406 → 2.215", "Ga4–O4 2.079 → 1.917", "Ga5–O4 2.158 → 2.040"], "columns": "atom | place at x = 0, in Å from the defect's middle | move to x = 1, in Å | moments at x = 0 and 1, in μB | Bader charges likewise", "nearest_atoms": ["O1 | 0.17 -0.39 -0.55 | 0.13 0.04 0.03 | 0.00 0.04 | -0.16 -0.18", "O2 | -0.17 0.39 0.55 | 0.28 -0.08 0.09 | 0.00 0.37 | -0.11 -0.38", "O3 | 0.97 -1.42 -0.08 | 0.12 -0.03 -0.08 | 0.00 0.01 | -0.62 -0.65", "O4 | -1.56 0.45 0.60 | -0.28 0.13 0.11 | 0.00 0.49 | -0.64 -1.00", "Ga1 | 1.34 0.81 -1.90 | -0.02 0.01 0.00 | 0.00 0.00 | 2.04 2.04", "O5 | -0.67 0.69 -2.47 | -0.02 0.00 0.04 | 0.00 0.00 | -1.33 -1.33", "Ga2 | 1.36 2.12 1.23 | -0.02 -0.05 -0.02 | 0.00 0.00 | 2.00 2.01", "O6 | 1.02 2.20 -0.59 | 0.00 0.03 -0.02 | 0.00 0.00 | -1.33 -1.33", "Ga3 | 1.52 -1.00 1.74 | -0.03 0.03 -0.04 | 0.00 0.01 | 1.99 2.00", "Ga4 | -2.14 0.59 -1.39 | 0.06 0.01 0.20 | 0.00 0.01 | 1.97 1.98", "Ga5 | -1.97 -1.07 2.08 | 0.02 0.08 -0.07 | 0.00 0.00 | 2.05 2.06", "Ga6 | -1.92 2.22 2.04 | 0.01 -0.06 -0.09 | 0.00 0.00 | 2.04 2.05"]}, "curves_in_HSE06": {"columns": "x | Q in u½Å | the cell's energy in eV above its own minimum, of O_i–O_i(+2) | of O_i–O_i(+1). Brackets mark a point that the curve leaves out, as one charge's electrons are changing their state there or before it, and a dash one that wasn't obtained.", "points": ["-0.52 | -1.74 | 2.661 | (5.381)", "-0.41 | -1.37 | 1.448 | (4.172)", "-0.29 | -0.97 | 0.632 | (3.361)", "-0.19 | -0.64 | 0.244 | (2.975)", "0.00 | 0.00 | 0.000 | (2.733)", "0.25 | 0.83 | 0.272 | 2.215", "0.50 | 1.67 | 0.860 | 0.874", "0.75 | 2.50 | 1.518 | 0.193", "1.00 | 3.33 | 2.106 | 0.000", "1.21 | 4.02 | 2.512 | 0.108", "1.50 | 4.99 | (3.020) | 0.558", "1.81 | 6.05 | (3.689) | 1.372", "2.16 | 7.19 | – | 2.644"]}, "host_crystal": {"primitive_cell_Å": ["0.0000 3.0398 0.0000", "-1.3888 0.0000 5.6410", "6.1283 -1.5199 0.0022"], "supercell_matrix": [[-2, -2, -1], [-4, 1, 0], [1, -1, -2]], "nearest_image_Å": 12.6, "means_over_directions_in_r²SCAN": {"optical_permittivity": 3.78, "static_permittivity": 11.0, "mean_longitudinal_optical_phonon_meV": 80}, "masses_of_one_band_and_valley_in_HSE06": {"electron": {"density_of_states": 0.27, "harmonic_mean": 0.27}, "hole": {"density_of_states": 3.7, "harmonic_mean": 3.6}}}, "notes_on_the_results": {"notes_with_values_in_HSE06_unless_they_name_another_method": ["At the other charge's structure O_i–O_i(+2) has a lower electronic state than the one whose values are given: by 0.25 eV in HSE06 (net spin 0 μB), 0.51 eV in DD-r²SCAN (net spin 0 μB) and 0.55 eV in HISS (net spin 0 μB).", "This O_i–O_i(+1) lies 0.25 eV above the lowest that was found at that charge, and so is metastable. The level between the two charges' lowest states is at 1.34 eV from the valence band's edge.", "O_i–O_i(+1) is never the lowest charge (a negative U), by at least 0.00 eV: +2 and 0 are equal at 1.34 eV from the valence band's edge."]}, "run_times": ["HSE06 relaxation and search for lower electronic states in our DFT code, 4 runs (172 atoms): 23 to 43 s each on one H100.", "HSE06 in our DFT code: both charges' relaxations, the points of both curves, and the searches for lower electronic states (172 atoms): 235 s on one H100.", "HSE06 relaxation of the perfect supercell, and band edges in the primitive cell, in our DFT code (170 atoms): 19 s on one H200.", "HSE06 electron–phonon couplings with the band edges in our DFT code (172 atoms): 133 s on one H100.", "DD-r²SCAN in our DFT code: both charges' relaxations, the points of both curves, and the searches for lower electronic states (172 atoms): 331 s on one H100.", "DD-r²SCAN relaxation of the perfect supercell, and band edges in the primitive cell, in our DFT code (170 atoms): 17 s on one H200.", "HISS in our DFT code: both charges' relaxations, the points of both curves, and the searches for lower electronic states (172 atoms): 265 s on one H100.", "HISS relaxation of the perfect supercell, and band edges in the primitive cell, in our DFT code (170 atoms): 51 s on one H200.", "r²SCAN in our DFT code: both charges' relaxations, the points of both curves, and the searches for lower electronic states (172 atoms): 1,042 s on 32 vCPUs (Intel Xeon 6975P-C).", "r²SCAN relaxation of the perfect supercell, and band edges in the primitive cell, in our DFT code (170 atoms): 20 s on 32 vCPUs (AMD EPYC)."]}